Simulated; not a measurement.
{"formula": "GaSn4Te5", "space_group": "Immm", "property": "electric field gradients and quadrupole couplings", "method": {"name": "r²SCAN+rVV10", "program": "dft", "known_error": "In our tests on 74 crystals, 83 quadrupole couplings of various elements lay typically 10% from the measured ones, and within 25% four times in five, though small ones can be far off."}, "notes": ["The gradients are for atoms at rest. Vzz is the tensor's principal value of largest size. A coupling is the size of eQVzz/h, for the isotope's tabulated quadrupole moment Q (Stone, IAEA, INDC(NDS)-0833, 2021). A site's number counts its element's sites in the structure's order.", "Spin–orbit coupling is left out, which can move the gradients at and beside Sn and Te. In our tests it moved some heavy elements' by next to nothing, and Bi's in Bi₂Se₃ by over half."], "caution": "Some of these results are doubtful; see the notes after them.", "structure": {"cell": {"a": 4.407, "b": 6.23, "c": 22.043}, "sites": [["Ga", "2a", 0, 0, 0], ["Sn", "4i", 0, 0, 0.1954], ["Sn", "4i", 0, 0, 0.4011], ["Te", "2d", 0.5, 0, 0.5], ["Te", "4j", 0.5, 0, 0.0956], ["Te", "4j", 0.5, 0, 0.299]], "relaxed_in": "r²SCAN+rVV10", "starting_structure": "a calculated one from the Alexandria database"}, "values": {"sites": {"Ga": {"Vzz_1e21_V_per_m2": -0.31, "asymmetry": 0.51, "Vzz_axis": "along a", "isotope": "69Ga", "quadrupole_coupling_size_MHz": 1.28, "highest_NQR_line_MHz": 0.666}, "Sn1": {"Vzz_1e21_V_per_m2": null}, "Sn2": {"Vzz_1e21_V_per_m2": -0.33, "asymmetry": 0.13}, "Te1": {"Vzz_1e21_V_per_m2": -8.37, "asymmetry": 0.02}, "Te2": {"Vzz_1e21_V_per_m2": 2.43, "asymmetry": 0.98}, "Te3": {"Vzz_1e21_V_per_m2": -2.51, "asymmetry": 0.48}}}, "ground_state": {"method": "r²SCAN+rVV10", "program": "dft", "energy_above_hull_meV_per_atom": 55, "magnetic_order": "none"}, "notes_on_the_results": {"notes": ["In 10²¹ V/m², Vzz comes out as +0.26 (asymmetry 0.45) at Sn1. That isn't given as a value, since it changes much with the k-points.", "By Löwdin's projections, Ga's p orbital along the axis of Vzz holds 0.52 electrons, and the two across it 0.52 each on average. These counts move charge from anions to cations, so they compare only between sites with like neighbours, and to about 0.03 electron. In our tests an imbalance of under 0.2 electron followed the gradient poorly.", "At Sn2, Te1, Te2 and Te3, a coarser mesh of k-points may change the gradient by up to a quarter, or by 0.04 × 10²¹ V/m² where it is small.", "Where the asymmetry is near 1, Vzz's sign and axis say little."]}, "run_times": {"this_property": ["r²SCAN+rVV10 single point with electric field gradients, 2 runs (10 atoms): 19 s (560 k-points) and 20 s (1,620 k-points) on 16 vCPUs.", "r²SCAN+rVV10 single point (10 atoms, 336 k-points): 16 s on 16 vCPUs (AMD EPYC).", "Together these used 15 vCPU-minutes."]}}